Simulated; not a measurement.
{"formula": "Cu2CdGeTeS3", "space_group": "Cm", "property": "point defect", "of": {"defect": "S vacancy", "site": ["S", "2a", 0.8784, 0, 0.7346]}, "method": {"name": "HSE06 supercell at one k-point, with the atoms held where r²SCAN left them after a search in PBEsol, and corrected for its size", "program": "VASP 6.6.1, with our DFT code for the band gap and the permittivities, and pydefect 0.10.1 for the correction", "known_error": "Seven anion vacancies' levels were 0.5 eV from measured ones on average."}, "notes": ["VASP then ran HSE06 on one of the defect's structures and on the perfect cell, with the atoms held. Those are the states that were stable in r²SCAN or might become so, and the hybrid hasn't tested any other charge. The valence-band top is the perfect cell's highest level, moved by r²SCAN's step from its k-point to the true top, and the gap of 1.2 eV is HSE06's by our DFT code. These values leave out spin–orbit coupling, which hardly changes the ground state's gap.", "The remaining notes are on the crystal's structure and ground state.", "r²SCAN puts Cu's and Ag's filled d levels too high, so such a compound's gap is typically 0.6 to 1.1 eV too narrow, and can close."], "caution": "Some of these results are doubtful; see the notes after them.", "structure": {"cell": {"a": 8.033, "b": 7.992, "c": 6.672, "beta": 125.58}, "sites": [["Cu", "4b", 0, 0.2234, 0], ["Cd", "2a", 0.4881, 0, 0.4547], ["Ge", "2a", 0.9656, 0, 0.4669], ["Te", "2a", 0.3575, 0, 0.7596], ["S", "2a", 0.8784, 0, 0.7346], ["S", "4b", 0.3474, 0.2754, 0.2073]], "relaxed_in": "r²SCAN", "starting_structure": "a calculated one from the Open Quantum Materials Database"}, "values": {"host_band_gap_eV": 1.2, "stable_charges": [0], "further_charges_may_be_stable": true, "transition_levels": []}, "ground_state": {"method": "r²SCAN", "program": "our DFT code", "energy_above_hull_meV_per_atom": 41, "magnetic_order": "none"}, "notes_on_the_results": {"notes": ["Charges from +2 to 0 were calculated, in a supercell of 48 atoms whose images lie 10.4 Å apart. There, at one mean-value k-point, away from Γ, VASP relaxed seven defect structures with PBEsol, and then, with r²SCAN, the best at each charge that the defect held. A relaxation stops, often at its first step in the second functional, once it is predicted to gain under 4 meV more in the first or 8 meV in the second, and that gain is counted. One that runs out of steps may have up to 50 meV left. The size correction (after Kumagai and Oba) uses a static permittivity of 11.2 to 11.7 by axis, from our DFT code's perturbation theory with r²SCAN. That functional gives this crystal a direct gap of only 0.50 eV, so the permittivity is a rough one, from a coarse k-mesh that avoids the points of high symmetry. Of two sites it is on the one that is lowest at a charge of +2, by 0.09 eV in PBEsol. Its other charges were started only there, and on another site its levels may differ.", "The defect is neutral at every Fermi level, with no level found in the gap. No positive state was found to be stable in the gap. No negative state was found to be stable in the gap.", "Counting from the valence-band top, the study from r²SCAN's energies, in the same gap, has no level in the gap.", "At a charge of 0, its nearest Ge (at first 2.27 Å away) moves about 0.25 Å inwards, its 2 nearest Cu (at first 2.29 Å away) move about 0.65 Å outwards, and its nearest Cd (at first 2.55 Å away) moves about 0.45 Å inwards.", "No run was made at a negative charge, since the search stops where PBEsol shows no level of the defect's own for more electrons, so such a state isn't ruled out."]}, "run_times": {"this_property": ["Our DFT code, r²SCAN single point (8 atoms, 60 k-points): 6 s on 4 vCPUs (AMD EPYC).", "Our DFT code, HSE06 single point with band energies (8 atoms, 80 k-points, bands at 1 k-point): 44 s on 16 vCPUs (AMD EPYC).", "Our DFT code, r²SCAN single point with band energies (8 atoms, 5×5×5 k-mesh, bands at 4 k-points): 11 s on 4 vCPUs (AMD EPYC).", "Our DFT code, r²SCAN DFPT permittivity and Born charges with their ground state (8 atoms, 48 k-points): 69 s on 16 vCPUs (AMD EPYC).", "Our DFT code, r²SCAN DFPT Γ-point phonons with their ground state (8 atoms, 48 k-points): 9.9 min on 16 vCPUs (AMD EPYC).", "pydefect, finite-size charge corrections, 4 runs: 2 s each on 4 vCPUs, summing to 8 s.", "Its runs, timed or not, include those on the perfect crystal, and the semilocal search for the defect's structures."]}}